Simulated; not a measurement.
{"formula": "Ta0.5Cr1.5AlC", "space_group": "P6_3/mmc", "property": "random alloy", "of": {"alloy": "(Ta1-xCrx)2AlC", "x": 0.75}, "method": {"name": "r²SCAN on a special quasirandom cell of 64 atoms, at 0 K and without the entropy of mixing", "program": "The DFT code, and icet 4.0 for the arrangement", "known_error": "We have no test on such alloys, and in our tests on eight alloys of two metals, the mixing energy missed the measured or fitted one by 17 meV per atom on average, and by 48 in Cu–Au."}, "notes": ["In our tests on metals, r²SCAN made strong magnets' moments 14% too large on average, and gave moments to many that have no magnetic order, which can also shift a mixing energy.", "The distances are means over each shared site's 3 nearest atoms.", "r²SCAN puts the magnetic metals Cr, Fe and Co too low in energy beside many of their compounds, so one that has been made can seem unstable, most of all where that element is among its competing phases. In our tests, the formation energies of CoSb, Co₂P, Zr₂Co, HfCo₂, FeGe, FeSi and Cr₃Si lay about 0.1 to 0.2 eV per atom above measured ones, but those of Pt's alloys with Cr or Fe (CrPt₃, FePt, FePt₃ and Fe₃Pt) lay about as far below."], "caution": "Some of these results are doubtful; see the notes after them.", "values": {"mixing_energy_meV_per_atom": 52.8, "interaction_parameter_eV_per_shared_site": 0.563, "formation_energy_eV_per_atom": -0.194, "net_spin_moment_μB_per_atom": null, "mean_sizes_of_spin_moments_in_atomic_spheres_μB": {"Cr": 1.52, "C": 0.07}, "density_g_per_cm3": 7.03, "volume_Å3_per_atom": 12.25, "volume_above_vegards_law_percent": 2.3, "mean_nearest_neighbour_distances_Å": {"Ta–C": 2.11, "Cr–C": 2.02}}, "structure": {"cell": {"a": 2.928, "c": 13.195}, "sites": [[{"Ta": 0.25, "Cr": 0.75}, "4f", "1/3", "2/3", 0.5866], ["Al", "2c", "1/3", "2/3", 0.25], ["C", "2a", 0, 0, 0]], "relaxed_in": "r²SCAN", "starting_structure": "one between the relaxed Ta2AlC and Cr2AlC, both begun in the structure of Ta2AlC, which is a calculated one from the Materials Project"}, "ground_state": {"method": "r²SCAN", "program": "dft", "energy_above_hull_meV_per_atom": 98}, "notes_on_the_results": {"notes": ["Those differ slightly, which adds to the error of any difference between the runs, and can by itself fail a check.", "Among measured and predicted phases the hull is of CrAl (Pm-3m), TaC (Fm-3m), Cr4Al (I4/m) and C, and lies 45 meV per atom below the end members in this structure, from which the mixing energy is taken.", "The mixing energy takes the end members on the cell's own k-points, and would be 52.8 meV per atom with them on their usual meshes. In our tests on small cells of metals, the k-points left errors of up to 4 meV per atom in the mixing energy.", "The cell's spins were started in the antiferromagnetic order that was found for Cr2AlC. No other start was tried, so a lower state may exist, and a real alloy's spins may be disordered. The mixing energy is taken from each end member's own lowest state, which for Ta2AlC has no moments.", "The cell's net moment of 0.10 μB per atom doesn't count as a value, since it depends on how this one arrangement shares the atoms between the two directions of spin.", "The structure is the supercell's average, in Ta2AlC's symmetry, and the atoms lie up to 0.19 Å from its sites. A learned potential took the relaxation's first steps, and DFT finished it.", "The formation energy is relative to antiferromagnetic bcc Cr, bcc Ta, fcc Al and graphite."]}, "run_times": {"this_property": ["r²SCAN single point, 5 runs (8 atoms): from 3 s (128 k-points, spin-polarised) to 11 s (432 k-points, spin-polarised, light settings) on 4 vCPUs, summing to 29 s.", "r²SCAN relaxation, 2 runs (8 atoms): 10 s (432 k-points, 5 steps) and 12 s (1,024 k-points, 4 steps) on 4 vCPUs.", "r²SCAN single point with band energies (8 atoms, 507 k-points, bands at 164 k-points): 13 s on 4 vCPUs (Intel Xeon 6975P-C).", "r²SCAN single point with density of states (8 atoms, 300 k-points, 2,400-point k-mesh for the density of states): 21 s on 4 vCPUs (Intel Xeon).", "r²SCAN+SOC single point with density of states (8 atoms, 300 k-points, 2,400-point k-mesh for the density of states): 10 s on 16 vCPUs (AMD EPYC).", "The learned potential PET-OMat, first guess at the structure, which DFT may not use (8 atoms): 8 s on 4 vCPUs (AMD EPYC).", "r²SCAN single point, 12 runs (8 atoms): from 7 s (432 k-points, light settings) to 28 s (1,024 k-points) on 4 vCPUs (Intel Xeon), summing to 3.0 min.", "r²SCAN single point, 10 runs (spin-polarised): from 7 s (16 atoms, 216 k-points, light settings) to 8.1 min (64 atoms, 128 k-points) on 16 vCPUs, summing to 10 min.", "r²SCAN relaxation, 7 runs (spin-polarised): from 6 s (8 atoms, 507 k-points, 7 steps) to 11 min (64 atoms, 60 k-points, 6 steps) on 16 vCPUs, summing to 13 min.", "r²SCAN single point (8 atoms, 432 k-points, spin-polarised, light settings): 2.8 min on 4 vCPUs (Intel Xeon).", "r²SCAN single point with band energies (16 atoms, 504 k-points, bands at 222 k-points, spin-polarised): 37 s on 16 vCPUs (Intel Xeon).", "The learned potential PET-OMat, relaxations of the shaken end members, with the choice of their supercell (64 atoms): 19 s on 4 vCPUs (AMD EPYC).", "icet and the learned potential PET-OMat, search for a special quasirandom structure, and its relaxation to start DFT from (64 atoms): 27 s on 4 vCPUs (AMD EPYC).", "Together these used 6.9 vCPU-hours.", "Of these, the runs added for a random alloy's supercell (methods run: r²SCAN, a learned potential) used 6.8 vCPU-hours.", "A calculation may also rest on runs that weren't added for it.", "Its runs, timed or not, include those on its pure end members."]}}